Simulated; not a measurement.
{"formula": "ScWReO8", "space_group": "P3m1", "property": "effective masses", "method": {"name": "r²SCAN+rVV10 without spin–orbit coupling or phonons, as the bare bands' conductivity masses, averaged over each edge's carriers at 300 K", "program": "The DFT code and BoltzTraP2 26.3.1", "known_error": "We have no test on bands as narrow as its holes', whose masses depend strongly on the functional, and whose real carriers often hop as small polarons, while in our tests the electrons' masses of 12 semiconductors were 8% off HSE06's."}, "notes": ["A carrier's mass is the harmonic mean over directions.", "The distance to the next band is the least at one k-point, among the states within 0.1 eV of the edge.", "Spin–orbit coupling on its heavy atoms can change the masses markedly.", "Coordinates of k are in the reciprocal axes of the conventional cell.", "The remaining notes are on the crystal's structure and ground state.", "In a wide-gap oxide of Ti, V, Nb, Ta, Mo or W, the gap in r²SCAN+rVV10 is typically 0 to 15% below the measured edge of absorption, by our tests."], "structure": {"cell": {"a": 5.886, "c": 5.735}, "sites": [["Sc", "1a", 0, 0, 0], ["W", "1b", "1/3", "2/3", 0.2828], ["Re", "1c", "2/3", "1/3", 0.6788], ["O", "1b", "1/3", "2/3", 0.5847], ["O", "1c", "2/3", "1/3", 0.3819], ["O", "3d", 0.1672, 0.8328, 0.1837], ["O", "3d", 0.8278, 0.1722, 0.7756]], "relaxed_in": "r²SCAN+rVV10", "starting_structure": "a calculated one, made by putting other elements into a structure from the Materials Project or the Crystallography Open Database and relaxing it with the learned potential PET-OMat"}, "values": {"electron_mass_mₑ": 2.6, "electron_masses_by_direction_mₑ": {"in the ab plane": 1.8, "along c": 39}, "electron_density_of_states_mass_mₑ": 5.4, "effective_density_of_conduction_states_at_300_K_per_cm3": 3.2e+20, "conduction_bottom_at": "Γ", "distance_to_the_next_conduction_band_eV": 0.0, "hole_mass_mₑ": 5.6, "hole_masses_by_direction_mₑ": {"in the ab plane": 4.7, "along c": 9.0}, "hole_density_of_states_mass_mₑ": 16, "effective_density_of_valence_states_at_300_K_per_cm3": 1.6e+21, "valence_top_at": "near k = (0, 0.22, 0.15)", "distance_to_the_next_valence_band_eV": 0.0}, "ground_state": {"method": "r²SCAN+rVV10", "program": "dft", "energy_above_hull_meV_per_atom": 5, "magnetic_order": "none"}, "notes_on_the_results": {"notes": ["Two bands meet at the conduction bottom, to within 5 meV.", "The valence band comes within 0.02 eV of its top at Γ too."]}, "run_times": {"this_property": ["r²SCAN+rVV10 single point with band energies, 2 runs (11 atoms, 4×4×4 k-mesh): 7 s (bands at 1 k-point) and 17 s (bands at 42 k-points) on 4 vCPUs (Intel Xeon).", "r²SCAN+rVV10 single point with band energies, 4 runs (11 atoms, 4×4×4 k-mesh): from 8 s (bands at 104 k-points) to 44 s (bands at 320 k-points) on 16 vCPUs (Intel Xeon), summing to 73 s.", "BoltzTraP2, band interpolation and Boltzmann transport (11 atoms, 5 bands, 368 irreducible k-points): 5 s on 4 vCPUs (AMD EPYC).", "Together these used 21 vCPU-minutes."]}}